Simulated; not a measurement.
{"step": "AlH2(acac)* → AlH(acac)* + H*", "abbreviations": {"acac": "acetylacetonate, C5H7O2"}, "face": "NiAl(110)", "about": "Part of a network of reactions for the thermal atomic layer deposition of NiAl on itself. The slab was cut from the crystal at rev-vdW-DF2's lattice (a = 2.881 Å), and is 6.2 Å thick, with its lowest 50% of atoms held and Al and Ni outermost. In rev-vdW-DF2 it had the lowest surface energy of 8 endings of 5 low-index faces that aren't polar, each in its smallest cell, at chemical potentials midway between those of the film's equilibria with its two neighbouring solids. In rev-vdW-DF2's tests of this slab with Cl, CO and an adatom, a finer k-mesh than the energies' moved an energy of adsorption by up to 0.02 eV (1.2%), a wider cell (where the site was the same) by 0.01 eV (1.1%), and more held layers by 0.04 eV (2.9%), where the percentages are of those energies' mean size.", "method": "Plane-wave PAW DFT in our DFT code. rev-vdW-DF2 made the structures and vibrations, from starts that learned potentials proposed, and r²SCAN+rVV10, optB88-vdW and RPBE are single points on those structures. optB88-vdW is close kin to rev-vdW-DF2, so their agreement shows little, and RPBE has no dispersion, so it binds large fragments too weakly. A star marks what is adsorbed. Each fragment is alone in its cell on a clean face, where a film that grows is crowded and rough. Energies are electronic, with no zero-point energy unless they say so. The slab is Al32Ni32, with its lowest 32 atoms held, in a cell of 0.94 nm² by 25 Å, with a dipole correction. Its k-mesh is 2×2 shifted for structures and 3×3 for energies, which are extrapolated from a Gaussian smearing of 0.2 eV. Each energy had a search for lower electronic states. rev-vdW-DF2's also tested for a magnet, and the other methods have spin only where it found one. Wavenumbers are with the slab held still, so by the reduced mass the stretch of a bond to one of its atoms is too low, by up to about half where that atom is much the lighter. Reactants and products are each at their lowest found, and apart, from runs that aren't among those timed here. Free molecules and solids were relaxed in rev-vdW-DF2 too, in cells and meshes of their own, and each method has one cutoff for them and the slab. Atoms count as bonded within 1.22 times the sum of their covalent radii plus 0.1 Å, and hollows of different stacking aren't told apart.", "search": "The learned potential PET-MAD began 18 scans and 40 guesses with the bonds half made, and refined the lowest, which it also tried at 24 other places. Another learned potential climbed from 32 copies of the lowest tops. DFT tried 2 of the lowest paths, and a lower one may exist. Moves between sites and conformers are taken to be faster than the step. One calculator jumped between all these structures, which is the likely cause of any warning on its trajectory's energy.", "known_errors": ["Against 15 barriers of small molecules on Ru, Rh, Ir and NiAl, derived from measurements (three are those of functionals that match molecular beams, one of them RPBE), the mean absolute error was 0.41 eV (46% of the mean size) in rev-vdW-DF2, 0.50 (55%) in r²SCAN+rVV10, 0.35 (39%) in optB88-vdW and 0.16 (18%) in RPBE. On average rev-vdW-DF2 put the 7 from the gas 0.56 eV (77%) too low, the 5 splittings on the surface 0.29 eV (31%) too low and the 3 recombinations 0.28 eV (22%) too high. In rev-vdW-DF2, 29 differences between them of over 0.2 eV (0.87 on average) were 58% off, and 86% had the right sign. So rev-vdW-DF2 missed our pass mark (0.2 eV and 25%, with differences under 50% off and 85% right in sign). RPBE met it. Trends between faces are barely tested. No measured case had a halogen, a precursor or a large ligand, or was on Mo or a silicide.", "In all 26 whole reactions that were checked against tabulated enthalpies (of metal halides, carbonyls and RuO₄), all four methods put the way from the gaseous precursor to the film too far uphill, by a mean 1.6 to 1.9 eV a molecule (47% to 57% of the mean size). Their spread doesn't show this error, and how it's shared among the steps is unknown.", "A random 162 steps were searched again on PET-MAD alone, about three times as hard and from another seed. In rev-vdW-DF2 its top was over 0.1 eV lower (about 14% of a typical barrier) in 24, and that much higher in 11. Only 10 of the lower ones were converged saddles that lead to the products, and those were at most 0.5 eV lower.", "As a test of the program alone, VASP made r²SCAN+rVV10 single points on the same structures for 1099 steps of smaller fragments without spin. Its barriers differed from our DFT code's by a mean 0.004 eV (0.6% of their mean size), and by at most 0.03."], "outcome": "The top is a saddle that was converged on DFT's forces, with a negative curvature along its mode. DFT relaxations from its two sides gave the structures before and after it. Those could stop at 0.05 eV/Å, so either may be a shelf and no true minimum.", "top_above_the_reactants_eV": {"rev-vdW-DF2": 0.03, "r²SCAN+rVV10": 0.04, "optB88-vdW": 0.04, "RPBE": 0.1, "range": "0.07 eV, of values near zero (0.01 eV without RPBE)"}, "top_above_the_free_molecule_eV": {"rev-vdW-DF2": -1.9, "r²SCAN+rVV10": -2.36, "optB88-vdW": -1.8, "RPBE": -0.95, "range": "1.41 eV, 80% of their mean size (0.56 eV without RPBE)", "signs": "agree"}, "reaction_energy_eV": {"rev-vdW-DF2": -0.16, "r²SCAN+rVV10": -0.19, "optB88-vdW": -0.14, "RPBE": -0.11, "range": "0.08 eV, 53% of their mean size (0.05 eV without RPBE)", "signs": "agree"}, "rates": {"about": "By transition-state theory, at kT/h over the highest in free energy of the top and the two sides, with no tunnelling, diffusion or count of equivalent paths. Where two fragments meet, a constant is per site, and is to be multiplied by both coverages. The adsorbate's atoms vibrate harmonically on a rigid slab, with imaginary modes and those under 50 cm⁻¹ raised to that, which understates the entropy of what is loosely bound.", "°C": [200, 300, 400], "forward": {"rev-vdW-DF2_zero_point_change_to_the_top_eV": -0.05, "rev-vdW-DF2_prefactor_over_the_top_at_300_°C_per_s": "1.2e+13", "log10_rate_constant_per_s": {"rev-vdW-DF2": [13.0, 13.1, 13.1], "r²SCAN+rVV10": [13.0, 13.1, 13.1], "optB88-vdW": [13.0, 13.1, 13.1], "RPBE": [12.5, 12.7, 12.8], "range": [0.5, 0.4, 0.3], "range_without_RPBE": [0.0, 0.0, 0.0]}}, "backward": {"rev-vdW-DF2_zero_point_change_to_the_top_eV": -0.03, "rev-vdW-DF2_prefactor_over_the_top_at_300_°C_per_s": "1.2e+13", "log10_rate_constant_per_s": {"rev-vdW-DF2": [11.1, 11.5, 11.8], "r²SCAN+rVV10": [10.7, 11.2, 11.6], "optB88-vdW": [11.2, 11.6, 11.9], "RPBE": [11.2, 11.6, 11.8], "range": [0.5, 0.4, 0.3], "range_without_RPBE": [0.5, 0.4, 0.3]}}, "from_the_gas": {"about": "Of an ideal gas that is trapped at every collision, and then either leaves or takes this step, on 15 sites a nm².", "collisions_per_site_and_s_at_10_Pa": [7100.0, 6500.0, 6000.0], "log10_chance_per_collision": {"rev-vdW-DF2": [0.0, 0.0, 0.0], "r²SCAN+rVV10": [0.0, 0.0, 0.0], "optB88-vdW": [0.0, 0.0, 0.0], "RPBE": [0.0, 0.0, 0.0], "range": [0.0, 0.0, 0.0], "range_without_RPBE": [0.0, 0.0, 0.0]}}}, "in_rev-vdW-DF2": {"apart": {"AlH2(acac)*": "Al to 2 Al and 2 Ni; H to 1 Ni (×2)", "AlH(acac)*": "Al to 2 Al and 2 Ni; H to 1 Ni", "H*": "H to 1 Al and 2 Ni"}, "along_the_path": {"before": {"eV_against_the_top_on_the_structures_mesh": -0.02, "parting_Al1–H17_Å": 1.92, "bonded": "Al to 2 Al and 2 Ni; H to 1 Ni (×2)"}, "top": {"eV_against_the_top_on_the_structures_mesh": 0.0, "parting_Al1–H17_Å": 2.29, "bonded": "Al to 2 Al and 2 Ni; H to 1 Ni (×2)"}, "after": {"eV_against_the_top_on_the_structures_mesh": -0.12, "parting_Al1–H17_Å": 2.93, "bonded": "Al to 2 Al and 2 Ni; H to 1 Ni; H to 2 Ni"}}, "at_the_top": {"bonds_to_the_slab_Å": {"Al1–Ni(s)": [2.36, 2.38], "Al1–Al(s)": [2.89, 2.92], "H16–Ni(s)": [1.58], "H17–Ni(s)": [1.54]}, "own_bonds_Å": {"C2–C6": 1.49, "Al1–O7": 1.82, "C6–O7": 1.3, "C6–C8": 1.4, "C8–C10": 1.41, "C10–C11": 1.49, "Al1–O15": 1.83, "C10–O15": 1.3, "Al1–H16": 1.81}, "bader_charge_e": 0.35, "bader_charges_e": {"Al1": 2.17, "C2": 0.02, "C6": 0.71, "O7": -1.31, "C8": -0.05, "C10": 0.71, "C11": 0.01, "O15": -1.31}, "work_function_eV": {"clean": 4.89, "with_it": 3.37}, "d_band_centre_of_the_bonded_atoms_when_clean_eV": -1.53, "largest_move_of_a_slab_atom_Å": 0.31, "wavenumbers_cm-1": "255i 19 32 46 88 93 106 116 157 161 178 252 275 335 372 374 381 411 530 531 614 636 689 785 931 932 984 999 1005 1011 1012 1168 1282 1337 1346 1356 1406 1411 1419 1427 1479 1516 1518 1667 2917 2933 2995 2999 3057 3058 3119", "structure_Å": "Al1 0.00 0.00 1.90; C2 3.04 0.61 4.51; H3 3.17 -0.38 4.97; H4 3.76 0.67 3.68; H5 3.26 1.40 5.24; C6 1.66 0.72 3.94; O7 1.30 -0.25 3.16; C8 0.83 1.82 4.22; H9 1.22 2.60 4.87; C10 -0.50 1.92 3.78; C11 -1.38 3.06 4.16; H12 -1.59 3.65 3.25; H13 -0.92 3.71 4.92; H14 -2.35 2.68 4.52; O15 -1.04 1.04 2.99; H16 -0.96 -1.52 1.69; H17 0.91 1.97 1.19; Al(s) -1.79 1.08 -0.10; Al(s) 1.69 -1.34 -0.06; Ni(s) 0.79 1.08 -0.06; Ni(s) -0.85 -1.31 0.13"}}, "notes": ["No barrier was sought between the gas and its adsorbed state."], "run_times": ["a search for a fragment's poses with the learned potential PET-MAD (81 atoms): 1,292 s on 16 vCPUs (AMD EPYC).", "a search for a step's saddles with the learned potential PET-MAD (81 atoms): 599 s on 16 vCPUs (AMD EPYC).", "rev-vdW-DF2 search for a saddle and its ends in our DFT code, with the learned potential PET-MAD choosing the steps, 2 runs (81 atoms): 213 to 2,073 s each on 16 vCPUs (AMD EPYC).", "rev-vdW-DF2 relaxation of a slab in our DFT code (64 atoms): 23 s on 16 vCPUs (AMD EPYC).", "rev-vdW-DF2 single point on a slab in our DFT code, with a search for lower electronic states, 3 runs (64 to 81 atoms): 12 to 298 s each on 16 vCPUs (AMD EPYC).", "r²SCAN+rVV10 single point on a slab in our DFT code, with a search for lower electronic states, 2 runs (64 to 81 atoms): 68 to 136 s each on 16 vCPUs (AMD EPYC).", "optB88-vdW single point on a slab in our DFT code, with a search for lower electronic states, 2 runs (64 to 81 atoms): 25 to 52 s each on 16 vCPUs (AMD EPYC).", "RPBE single point on a slab in our DFT code, with a search for lower electronic states, 2 runs (64 to 81 atoms): 17 to 40 s each on 16 vCPUs (AMD EPYC).", "searches for saddles and their ends with a learned potential, and not DFT (81 atoms): 32 s on one shared H100.", "rev-vdW-DF2 force constants of an adsorbate by finite differences in our DFT code, 3 runs (81 atoms): 423 to 626 s each on 16 vCPUs (AMD EPYC)."]}